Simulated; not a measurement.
{"subject": "Segregation of S in place of Si to the (211) twin boundary of WSi2 (C11b)", "series": ["Guests in place of Si at the (211) twin boundary of WSi2 (C11b), in which the guest changes", "S in place of Si at the grain boundaries of WSi2 (C11b), in which the boundary changes"], "method": "Plane-wave PAW r²SCAN, at a cutoff of 330 eV, with no spin–orbit coupling, zero-point energy or entropy. The periodic cell has 162 sites and one guest for every 0.85 nm² of the boundary, 8.4 Å from its images. Its size is fixed, and its second boundary, whose atoms are held, is 12.9 Å away. The learned potential PET-MAD proposed forms at the boundary from 47 starts. r²SCAN relaxed 6 of those forms, mostly the likeliest to be lowest. The perfect crystal, in a cell of 81 sites, was searched likewise. Throughout, the perfect crystal included, the guest replaces one Si atom. It may prefer another sort of site, which isn't compared here. A guest beside a vacancy wasn't tried, and a large one may lie lower there. Relaxations ran to 0.015 eV/Å, looser than the program's default, on 4 k-points with a Gaussian smearing of 0.25 eV. Each energy is a single point on 27 k-points, at a smearing of 0.15 eV, with a search for lower electronic states, extrapolated to no smearing. In those the program solves a few k-points and interpolates to the rest, which isn't its default, and the search's trials take a coarser mesh. The other cells' meshes are about as dense. The other methods are such single points on r²SCAN's lowest structures, scaled to their own volume of WSi2: PBEsol (330 eV, lengths × 0.9988) and RPBE (330 eV, lengths × 1.011). Neighbours are an element's atoms up to 1.25 times as far as its nearest. A segregation energy is a form's energy less that of the guest's lowest form in the perfect crystal, so a negative one means that the boundary binds it. The perfect crystal's lowest form was also relaxed in r²SCAN in a cell of 432 sites. That changes its lowest energy by -0.09 eV in r²SCAN, +0.00 eV in PBEsol and +0.02 eV in RPBE, and the segregation energies count from there. Whether the guest would dissolve or precipitate isn't tested.", "known_errors": "In our tests on 6 cases in conducting compounds, twice the area moved the lowest segregation energy by 0.03 eV on average (3% of the mean size, and at most 0.05 eV), and the change in the work of separation by 0.02 eV on average (2% of the mean size, and at most 0.03 eV). Harder searches on other potentials found a form over 0.05 eV lower, in the bulk or at the boundary, in 1 of 20 random cases, and on the faces in 1 of 20. The wider cells were of NiAl, RuAl and TiN, the searches were in those, ZrN and TaN, and neither had a silicide or an antisite. In MoSi2 and WSi2 a defect's energy can converge slowly with the cell's size. So a weak binding's sign may differ at a lower coverage. ", "lab_check": "Too few measurements could be compared to pass or fail our segregation energies in conducting compounds. Against the only one, a loosely measured free energy in NiAl, r²SCAN bound the guest too strongly, by 438% of the measured size.", "clean_boundary": {"method": "r²SCAN", "crystal": "C11b", "disorientation_deg": 42.16, "energy_J_m2": 1.596, "excess_volume_A": 0.22, "work_of_separation_J_m2": 3.33, "roomiest_hole_radius_A": 2.23, "roomiest_hole_radius_in_the_bulk_A": 1.74, "repeat_in_coincidence_cells": 1, "found_by": "A search of 1,173 trials on interatomic potentials, ranked by the learned PET-MAD, varied the grains' slide, the boundary's number of atoms and its repeat, at the crystal's composition. r²SCAN relaxed the lowest candidates, and this is the lowest of those that ended soundly, or the simplest that ties with it."}, "in_the_perfect_crystal": [{"form": "in place of Si", "r²SCAN": {"site_without_the_guest": {"neighbours": "9 Si at a mean 2.88 Å and 5 W at a mean 2.61 Å", "Voronoi_volume_A3": 13.4}, "guest_to_neighbours_A": {"W": [2.57, 2.57, 2.57, 2.57, 2.61], "Si": [2.63, 2.7, 2.7, 2.7, 2.7, 3.22, 3.22, 3.22, 3.22]}, "guest_Voronoi_volume_A3": 13.7, "largest_move_of_the_host_A": 0.08, "guest_Bader_charge_e": -0.9}}], "at_the_boundary": [{"form": "in place of Si, 1.2 Å from the plane", "such_places_per_nm2": 7.02, "r²SCAN": {"site_without_the_guest": {"neighbours": "5 Si at a mean 2.59 Å and 4 W at a mean 2.59 Å", "Voronoi_volume_A3": 13.9}, "guest_to_neighbours_A": {"Si": [2.28, 2.61, 2.65, 2.8, 2.82], "W": [2.5, 2.53, 2.58, 2.79]}, "guest_Voronoi_volume_A3": 14.1, "largest_move_of_the_host_A": 0.14, "guest_Bader_charge_e": -1.1, "segregation_energy_eV": -1.31}}, {"form": "in place of Si, on the plane (the roomiest site)", "such_places_per_nm2": 3.51, "r²SCAN": {"site_without_the_guest": {"neighbours": "7 Si at a mean 2.82 Å and 6 W at a mean 2.87 Å", "Voronoi_volume_A3": 15.3}, "guest_to_neighbours_A": {"W": [2.47, 2.47, 2.75, 2.9], "Si": [2.59, 2.59, 2.79, 2.81, 2.81]}, "guest_Voronoi_volume_A3": 15.6, "largest_move_of_the_host_A": 0.11, "guest_Bader_charge_e": -0.8, "segregation_energy_eV": -1.06}}, {"form": "in place of Si, on the plane (the tightest site)", "such_places_per_nm2": 3.51, "r²SCAN": {"site_without_the_guest": {"neighbours": "5 Si at a mean 2.59 Å and 4 W at a mean 2.48 Å", "Voronoi_volume_A3": 13.2}, "guest_to_neighbours_A": {"W": [2.35, 2.35, 2.37, 2.55], "Si": [2.47, 2.47, 2.78, 2.86, 2.86]}, "guest_Voronoi_volume_A3": 13.3, "largest_move_of_the_host_A": 0.12, "guest_Bader_charge_e": -1.11, "segregation_energy_eV": -0.96}}, {"form": "in place of Si, 2.5 Å from the plane", "such_places_per_nm2": 7.02, "r²SCAN": {"site_without_the_guest": {"neighbours": "8 Si at a mean 2.84 Å and 5 W at a mean 2.64 Å", "Voronoi_volume_A3": 13.9}, "guest_to_neighbours_A": {"W": [2.52, 2.53, 2.55, 2.61, 2.79], "Si": [2.65, 2.67, 2.68, 2.72, 2.87, 3.15, 3.17, 3.21, 3.31]}, "guest_Voronoi_volume_A3": 14.1, "largest_move_of_the_host_A": 0.09, "guest_Bader_charge_e": -0.89, "segregation_energy_eV": -0.45}}, {"form": "in place of Si, 3.4 Å from the plane", "such_places_per_nm2": 7.02, "r²SCAN": {"site_without_the_guest": {"neighbours": "5 Si at a mean 2.58 Å and 5 W at a mean 2.60 Å", "Voronoi_volume_A3": 13.2}, "guest_to_neighbours_A": {"W": [2.5, 2.53, 2.56, 2.57, 2.62], "Si": [2.6, 2.62, 2.68, 2.71, 2.74, 3.23, 3.25, 3.25]}, "guest_Voronoi_volume_A3": 13.5, "largest_move_of_the_host_A": 0.1, "guest_Bader_charge_e": -0.94, "segregation_energy_eV": -0.2}}, {"form": "in place of Si, 2.0 Å from the plane", "such_places_per_nm2": 7.02, "r²SCAN": {"site_without_the_guest": {"neighbours": "5 Si at a mean 2.57 Å and 5 W at a mean 2.61 Å", "Voronoi_volume_A3": 13.4}, "guest_to_neighbours_A": {"Si": [2.4, 2.65, 2.71, 2.74, 2.78], "W": [2.5, 2.53, 2.56, 2.64, 2.73]}, "guest_Voronoi_volume_A3": 13.8, "largest_move_of_the_host_A": 0.1, "guest_Bader_charge_e": -0.99, "segregation_energy_eV": -0.16}}], "lowest_form": {"segregation_energy_eV": {"r²SCAN": -1.31, "PBEsol": -1.24, "RPBE": -1.23}, "agreement": "The methods agree on the sign. In r²SCAN, PBEsol and RPBE the boundary binds the guest. They span 0.08 eV, or 6% of the largest."}, "cohesion": {"method": "The cell is parted at the weakest cut that was found for the clean boundary (others may be as weak) by 13 Å of vacuum, with a dipole correction, and relaxed. The change in the work of separation is the guest's energy on the faces less that in its lowest form at the boundary (Rice and Wang's measure), so a positive one strengthens it and a negative one embrittles it. This is ideal brittle parting, with no plasticity, and it matters only as far as the guest gathers there. r²SCAN relaxed 3 of the potential's forms on the faces.", "lab_check": "Too few measurements could be compared to pass or fail our changes to cohesion in conducting compounds. r²SCAN had the right sign for 0 of 2 guests that mechanical tests find to strengthen NiAl's boundaries, or for 2 of 2 with the guest left where the cut finds it. No other compound was checked.", "with_the_guest_in_its_lowest_form_on_or_just_under_either_face": {"form": "in place of Si, 0.6 Å beyond the outermost plane of a face that ends in Si", "r²SCAN": {"site_without_the_guest": {"neighbours": "2 Si at a mean 2.52 Å and 3 W at a mean 2.58 Å"}, "guest_off_that_site_A": 1.11, "guest_to_neighbours_A": {"Si": [2.21], "W": [2.5, 2.51]}, "largest_move_of_the_host_A": 0.15, "guest_Bader_charge_e": -1.13, "change_in_work_function_eV": 0.02, "segregation_energy_eV": -3.19}, "change_in_work_of_separation_eV_per_guest": {"r²SCAN": -1.88, "PBEsol": -1.6, "RPBE": -1.75}, "at_this_coverage": {"r²SCAN": {"J_m2": -0.35, "percent_of_the_clean_work": -10.6}}, "agreement": "The methods agree on the sign. In r²SCAN, PBEsol and RPBE it lowers the work of separation of the boundary. They span 0.28 eV, or 15% of the largest.", "on_another_form": "In PBEsol the change is that of another of r²SCAN's forms there, which lies lower in that method."}, "with_the_guest_left_where_that_cut_finds_it": {"form": "in place of Si, in the outermost plane of a face that ends in Si", "r²SCAN": {"site_without_the_guest": {"neighbours": "2 Si at a mean 2.51 Å and 3 W at a mean 2.58 Å"}, "guest_to_neighbours_A": {"W": [2.44, 2.54, 2.74], "Si": [2.75, 2.78, 3.21, 3.36]}, "largest_move_of_the_host_A": 0.08, "guest_Bader_charge_e": -0.85, "change_in_work_function_eV": -0.06, "segregation_energy_eV": -3.13}, "change_in_work_of_separation_eV_per_guest": {"r²SCAN": -1.82, "PBEsol": -1.6, "RPBE": -1.74}, "at_this_coverage": {"r²SCAN": {"J_m2": -0.34, "percent_of_the_clean_work": -10.2}}, "agreement": "The methods agree on the sign. In r²SCAN, PBEsol and RPBE it lowers the work of this parting, which isn't the easiest. They span 0.22 eV, or 12% of the largest."}}, "structure": {"about": "The lowest form at the boundary, relaxed in r²SCAN, in Å, from the guest outwards. The boundary is normal to z.", "cell": [[9.336, 3.967, 0.0], [-2.873, 7.935, 0.0], [0.0, 0.0, 25.862]], "atoms": "S 0.00 0.00 0.00; Si 0.10 -0.02 2.28; W 0.80 -1.58 -1.77; W -2.07 -1.38 -0.43; W 0.07 2.54 -0.42; Si -2.14 1.22 -0.88; Si 0.85 0.96 -2.32; W 2.22 -1.22 1.17; Si 1.98 1.55 1.23; Si -0.25 -2.51 1.26; Si -1.36 -0.48 -2.74; Si 2.94 -0.22 -1.28; Si -3.04 0.27 1.16; W -2.09 -1.41 2.73; W 0.07 2.56 2.72; Si -2.06 1.18 3.14; Si -1.32 -3.02 -2.26; W -1.34 2.09 -3.19; Si 2.96 -2.77 -0.83; W -2.86 2.75 1.15; W 2.97 2.33 -1.80; Si 4.17 0.25 1.16; Si 1.99 -3.71 1.14; Si 0.78 -4.18 -1.29; Si 1.52 -0.76 -4.11; Si -4.26 -0.22 -1.29; Si -2.05 -3.97 -0.06; Si 0.80 3.48 -2.70; W 0.82 -1.64 4.10; Si 2.25 3.95 -0.05; Si 2.93 -0.24 3.58; Si 0.83 0.92 4.56; Si -2.06 -3.99 2.37; W -3.50 -1.89 -3.19; W -0.63 -2.15 -4.61; Si -4.23 -2.77 -0.84; Si 2.96 -2.78 3.14; Si 2.26 3.96 2.36; Si -3.50 0.67 -3.69; Si -0.62 0.42 -5.09; W -4.21 2.35 -1.82; Si 1.53 -3.30 -3.68; W 1.52 1.82 -4.62; Si -1.34 -0.50 5.01; W 3.67 -1.89 -3.18; Si 3.68 0.67 -3.69; W 4.33 2.75 1.15; W 5.11 -1.41 -0.42; W 2.97 2.32 4.09; Si -4.25 -0.23 3.60; Si 0.79 -4.20 3.60; Si -5.27 1.53 1.15; Si -1.32 -3.04 4.57; Si -4.22 -2.78 3.15; W 5.12 -1.41 2.73; W -1.34 2.07 5.49; Si 0.81 3.46 5.01; Si 2.99 4.91 -2.27; Si -3.51 -4.46 -2.71; Si -2.79 -1.01 -5.55; Si -0.64 -4.72 -4.12; W -4.20 2.32 4.11; Si -0.63 2.96 -5.55; Si 3.67 3.21 -4.12; Si 1.52 -0.77 6.41; W -3.50 -1.90 5.49; Si -2.78 -3.55 -5.08; W -2.78 1.56 -6.01; W 2.25 -2.41 -6.01; W 3.69 -1.90 5.49; Si 1.53 4.38 -5.08; Si 2.25 0.16 -6.51; Si -3.49 0.66 5.99; Si 1.53 -3.30 5.98; Si 0.08 -1.27 -6.94; Si 3.69 0.65 5.98; Si 4.39 -1.01 -5.55; W -0.63 -2.16 6.92; W 1.53 1.80 6.91; Si 2.99 4.89 4.57; Si -0.62 0.41 7.38; W -5.66 1.82 -4.61; Si 0.10 -3.81 -6.51; W 0.09 1.29 -7.44; Si -3.50 -4.47 5.01; W 4.40 1.55 -6.01; Si 2.24 2.70 -6.95; Si -0.63 -4.74 6.42; Si 3.68 3.20 6.42; W -2.06 -2.68 -7.43; Si -4.93 0.16 -6.51; Si -2.06 -0.11 -7.92; Si -2.78 -1.02 7.85; Si -0.63 2.94 7.84; Si -2.78 -3.56 7.38; Si 1.53 4.37 7.38; Si 0.10 3.86 -7.92; W -2.78 1.54 8.31; Si -2.07 -5.23 -6.94; W 2.25 -2.42 8.31; Si -2.09 2.42 -8.36; Si 2.94 -1.54 -8.36; Si 4.40 -1.02 7.84; Si 2.25 0.15 8.81; W -5.65 1.80 6.92; Si 0.09 -1.27 9.24; W 0.80 -2.94 -8.82; W 2.95 1.03 -8.82; W 2.24 5.25 -7.44; Si 0.84 -0.38 -9.34; Si 5.12 -0.11 -7.92; Si -4.24 -1.54 -8.36; W 4.40 1.54 8.31; Si 0.10 -3.82 8.81; W 0.09 1.28 9.74; W -4.23 1.03 -8.82; Si 2.24 2.69 9.24; Si -1.33 -1.81 -9.79; Si 0.82 2.16 -9.79; Si -4.93 0.15 8.81; W -2.06 -2.69 9.74; W -1.33 0.79 -10.21; Si -1.31 -4.35 -9.34; Si -2.06 -0.12 10.22; Si 3.00 3.59 -9.34; Si -2.07 -5.24 9.24; Si 0.10 3.85 10.22; Si -2.08 2.42 10.65; Si -3.52 -0.60 -10.57; Si 2.94 -1.55 10.65; Si -1.36 3.37 -10.57; Si 3.67 -0.60 -10.57; W -3.48 -3.17 -10.21; W 2.25 5.25 9.74; W 0.82 4.76 -10.21; Si 5.13 -0.12 10.22; W 0.80 -2.94 11.12; Si 5.85 -1.81 -9.79; W 2.95 1.02 11.12; Si -4.24 -1.55 10.65; Si 0.84 -0.38 11.63; Si -0.37 -0.87 -11.78; W 1.61 0.60 -11.78; W -4.23 1.02 11.12; Si 1.86 -2.14 -11.78; W -0.54 -3.37 -11.78; Si -1.33 -1.81 12.09; Si 0.82 2.16 12.09; Si 1.79 3.09 -11.78; Si -3.16 1.82 -11.78; Si -1.31 -4.35 11.63; Si 3.00 3.58 11.63; Si 4.02 1.82 -11.78; W -1.33 0.79 12.51; Si -2.52 -4.84 -11.78; W -5.57 0.60 -11.78; Si -3.52 -0.60 12.87; W -3.48 -3.17 12.51; Si -1.36 3.37 12.87; Si 3.67 -0.60 12.87; W 0.82 4.76 12.51; Si 5.85 -1.81 12.09"}, "run_times": ["relaxations with the learned potential PET-MAD, which propose the guest's sites, 3 runs (81 to 162 atoms): 53 to 334 s each on 16 vCPUs (AMD EPYC).", "r²SCAN relaxation, 17 runs (81 to 162 atoms): 20 to 368 s each on 8 vCPUs (AMD EPYC, Intel Xeon).", "r²SCAN single point, with a search for lower electronic states, in the DFT code, 4 runs (81 atoms): 194 to 256 s each on 8 vCPUs (AMD EPYC).", "PBEsol stresses of the perfect crystal, for its lattice, in the DFT code (3 atoms): 22 s on 16 vCPUs (AMD EPYC).", "PBEsol single point, with a search for lower electronic states, in the DFT code, 4 runs (81 atoms): 87 to 126 s each on 8 vCPUs (AMD EPYC, Intel Xeon).", "RPBE stresses of the perfect crystal, for its lattice, in the DFT code (3 atoms): 25 s on 16 vCPUs (AMD EPYC).", "RPBE single point, with a search for lower electronic states, in the DFT code, 4 runs (81 atoms): 96 to 165 s each on 8 vCPUs (AMD EPYC).", "r²SCAN single point, with a search for lower electronic states, in the DFT code, 3 runs (162 to 432 atoms): 28 to 51 s each on one H100.", "r²SCAN single point, with a search for lower electronic states, in the DFT code, 8 runs (162 atoms): 401 to 689 s each on 16 vCPUs (AMD EPYC).", "PBEsol single point, with a search for lower electronic states, in the DFT code, 3 runs (162 atoms): 281 to 378 s each on 16 vCPUs (AMD EPYC, Intel Xeon).", "PBEsol single point, with a search for lower electronic states, in the DFT code, 2 runs (162 atoms): 17 to 22 s each on one H200.", "RPBE single point, with a search for lower electronic states, in the DFT code, 3 runs (162 atoms): 278 to 496 s each on 16 vCPUs (AMD EPYC).", "RPBE single point, with a search for lower electronic states, in the DFT code, 4 runs (162 to 432 atoms): 19 to 31 s each on one H100.", "r²SCAN single point, with a search for lower electronic states, in the DFT code (162 atoms): 35 s on one H200.", "r²SCAN relaxation (432 atoms): 15 s on one H100.", "PBEsol single point, with a search for lower electronic states, in the DFT code, 2 runs (432 atoms): 29 to 30 s each on one H100."]}